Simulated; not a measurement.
{"formula": "Cs2ThBrCl5", "space_group": "I4mm", "property": "band gap", "method": {"name": "HSE06, without phonons or spin–orbit coupling, but for the values that name the coupling", "program": "dft"}, "notes": ["The change that spin–orbit coupling makes to the gap is from HSE06 made self-consistent with it."], "caution": "The crystal's structure or ground state is in some doubt; see the notes after the results.", "structure": {"cell": {"a": 7.571, "c": 10.73}, "sites": [["Cs", "4b", 0, 0.5, 0], ["Th", "2a", 0, 0, 0.2489], ["Br", "2a", 0, 0, 0.5137], ["Cl", "2a", 0, 0, -0.0006], ["Cl", "8c", 0.2499, 0.2499, 0.2521]], "relaxed_in": "r²SCAN+rVV10", "starting_structure": "a calculated one from the Alexandria database"}, "values": {"band_gap_eV": 5.89, "gap_type": "direct", "valence_top_at": "Γ", "conduction_bottom_at": "Γ", "least_direct_gap_eV": 5.89, "band_gap_with_spin_orbit_eV": 5.7, "least_direct_gap_with_spin_orbit_eV": 5.7}, "ground_state": {"method": "r²SCAN+rVV10", "program": "dft", "energy_above_hull_meV_per_atom": 29, "band_gap_eV": 4.94, "band_gap_with_spin_orbit_eV": 4.8, "magnetic_order": "none"}, "notes_on_the_results": {"notes": ["The remaining notes are on the crystal's structure and ground state.", "Another structure of this formula, one from our own calculations in space group Ama2, lies 26 meV per atom below the crystal."], "on_the_method": {"known_error": "In our tests on ten ionic halides to which it gave 4 to 6 eV, HSE06 was 1.1 to 2.6 eV narrower than the measured band gap."}}, "run_times": {"this_property": ["HSE06 single point with band energies, 2 runs (9 atoms, 16 k-points): 12 s (bands at 1 k-point) and 13 s (bands at 2 k-points) on 16 vCPUs.", "HSE06+SOC single point with band energies (9 atoms, 16 k-points, bands at 1 k-point): 42 s on 16 vCPUs (AMD EPYC).", "Together these used 18 vCPU-minutes."]}}